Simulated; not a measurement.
{"formula": "Cu2MgGeTe4", "space_group": "I-42m", "property": "point defect", "of": {"defect": "Ge vacancy"}, "method": {"name": "r²SCAN+rVV10 supercell at one k-point, searched from several starting structures in PBEsol, corrected for its size, and set against HSE06's band edges", "program": "VASP 6.6.1, with our DFT code for the band edges and the permittivity, and pydefect 0.10.1 for the correction", "known_error": "This sort of defect wasn't checked systematically, but donors' levels deeper than 0.1 eV were 0.4 eV from measured ones on average, and anion vacancies' 0.6 eV; formation energies were 0.5 eV off for Schottky and Frenkel pairs, nearly all in halides, and a like calculation of neutral oxygen vacancies was 0.8 eV off."}, "notes": ["The remaining notes are on the crystal's structure and ground state.", "The ground state's two gaps alone don't show whether spin–orbit coupling has inverted the bands.", "r²SCAN+rVV10 puts Cu's and Ag's filled d levels too high, so such a compound's gap is typically 0.6 to 1.1 eV too narrow, and can close.", "With spin–orbit coupling a gap in r²SCAN+rVV10 is usually too narrow, unless the bands are inverted, so it needn't be nearer the real one than the gap without."], "caution": "Some of these results are doubtful; see the notes after them.", "values": {"stable_charges": null, "transition_levels": null, "formation_energy_with_fermi_level_at_valence_band_top_eV": null, "formation_energy_with_fermi_level_in_mid_gap_eV": null}, "structure": {"cell": {"a": 6.142, "c": 11.887}, "sites": [["Cu", "4d", 0, 0.5, 0.25], ["Mg", "2a", 0, 0, 0], ["Ge", "2b", 0, 0, 0.5], ["Te", "8i", 0.2379, 0.2379, 0.3636]], "relaxed_in": "r²SCAN+rVV10", "starting_structure": "a calculated one from the Alexandria database"}, "ground_state": {"method": "r²SCAN+rVV10", "program": "our DFT code", "energy_above_hull_meV_per_atom": 31, "magnetic_order": "none"}, "notes_on_the_results": {"notes": ["Charges from +2 to −4 were calculated, in a supercell of 48 atoms whose images lie 11.4 Å apart. There, at one mean-value k-point, away from Γ, VASP relaxed 36 defect structures with PBEsol, and then, with r²SCAN+rVV10, the best at each charge that the defect held. A relaxation stops, often at its first step in the second functional, once it is predicted to gain under 4 meV more in the first or 8 meV in the second, and that gain is counted. One that runs out of steps may have up to 50 meV left. The size correction (after Kumagai and Oba) uses a static permittivity of 11.1 to 12.3 by axis, from our DFT code's perturbation theory with r²SCAN. That functional gives this crystal a direct gap of only 0.43 eV, so the permittivity is a rough one, from a coarse k-mesh that avoids the points of high symmetry.", "The band edges are HSE06's, by our DFT code, 0.9 eV apart. Aligned by the mean electrostatic potential, HSE06's valence-band top lies 0.41 eV below r²SCAN+rVV10's, and its conduction-band bottom 0.10 eV above r²SCAN+rVV10's, whose gap is 0.36 eV with the supercell's settings. These values leave out spin–orbit coupling, which narrows the ground state's gap by 0.15 eV. Unless it is said below, a deep level stays put while those edges move, so its depth changes by that edge's shift.", "The defect's levels aren't settled, since at a charge of +2 and +1 the whole cell rearranged. Started from the same rearrangement, the perfect supercell gains nothing that matters in PBEsol, so the rearrangement is the defect's own, and reaches too far for this cell.", "The study goes on without counting those runs of the defect, so none of the numbers below is settled. As the Fermi level rises through the gap, the defect's charge goes from +2 to +1, then 0, then −2, then −3. (+2/+1) lies 0.18 eV above the valence-band top and 0.70 eV below the conduction-band bottom. (+1/0) lies 0.39 eV above the valence-band top and 0.49 eV below the conduction-band bottom. (0/−2) lies 0.50 eV above the valence-band top and 0.38 eV below the conduction-band bottom. It takes more than one electron at once (negative U), and there the charge −1 lies 0.13 eV higher. (−2/−3) lies 0.79 eV above the valence-band top and 0.09 eV below the conduction-band bottom. At a charge of −2 the hole has a wide orbital made of the band's own states, so that hole's energy is counted from the valence-band top, and moves with it from r²SCAN to HSE06. But one of the defect's orbitals is on the border between those that move with their band edge and those that don't, which leaves its level (−2/−3) unsettled.", "At a charge of −3, with one unpaired electron and 30% of the atoms' spin on two Te, its 4 nearest Te (at first 2.63 Å away) move about 0.2 Å inwards. At a charge of −2, with two unpaired electrons and 39% of the atoms' spin on four Te, its 4 nearest Te (at first 2.63 Å away) move about 0.2 Å inwards. At a charge of 0, one Te atom nearby moves 1.5 Å towards the site, and then has 1 Mg at 2.90 Å and 2 Te at 2.95 to 3.02 Å. At a charge of +1, with one unpaired electron and 43% of the atoms' spin on one Te, one Te atom nearby moves 1.8 Å towards the site, and then has 3 Te at 2.89 to 3.40 Å and 1 Mg at 3.14 Å. At a charge of +2, one Te atom nearby moves 2.3 Å, into the empty site, and then has 3 Te at 2.87 Å.", "Formation energy, not settled: 2.66 eV with the Fermi level in mid-gap (2.08 eV at the valence-band top and 1.80 eV at the conduction-band bottom), under the conditions of growth that favour the defect most, with a chemical potential, counted from the element at 0 K, of −0.05 eV for Ge, in equilibrium with solid GeTe from Alexandria, solid MgTe from the Materials Project and solid MgTe₂ from the Materials Project. Under the conditions that favour it least, it costs 0.05 eV more. These energies put the crystal 31 meV per atom above its competing phases of other formulas, so it is taken as level with them, which narrows the chemical potentials' range or fixes them.", "At a charge of +1 the defect can capture an electron from the conduction-band bottom, which frees 0.49 eV. Its luminescence isn't settled, since its levels aren't, so these numbers are only for information. The atoms then move, by 6.2 amu^½ Å in mass-weighted distance, and give 0.23 eV to phonons, so the emission peaks at 0.25 eV. By the forces that set off that motion, the phonons' mean energy is 14 meV, and so the Huang–Rhys factor is 17. That makes the band 0.13 eV wide at half its height in the cold, and 0.26 eV at 300 K. The two states' parabolas cross 0.07 eV up, which is the classical barrier to capture without light. Any error in HSE06's gap passes into these energies.", "At a charge of +2, +1 and 0 at least one starting structure didn't settle, or rearranged the whole cell, and is left out. At a charge of −2 or above, the vacancy's holes can bond the anions around it in many ways. So further starting structures brought those anions together, or moved one towards the empty site. The most promising new structures, if any, were also relaxed in r²SCAN+rVV10, and count where it finds them clearly lower. A still lower one isn't ruled out. That near the valence-band top, and at so high a charge, (+2/+1) may not lie in the gap at all, given the error of the correction for the cell's size. That near the conduction-band bottom, and at so high a charge, (−2/−3) may not lie in the gap at all, given the error of the correction for the cell's size.", "These further numbers aren't settled. States at a charge of +2 and +1 aren't counted, since the whole cell rearranged. If they are counted, then by r²SCAN+rVV10's own states, at +2, +1, 0, −1, −2, −3 and −4, (+2/+1) lies 0.35 eV above the valence-band top, and the uncounted state at a charge of +1 misses being stable by 0.13 eV.", "Each charge's spin was chosen at a k-point that splits degenerate levels, and in PBEsol unless another came close there, so a higher one may be the true one. At a charge of +2 it has in effect become Te on Ge's site beside a vacancy of Te. No barrier to that change was calculated, so a plain vacancy may persist, with other levels. Only the nearest neighbours are listed, so longer bonds may be left out."]}, "run_times": {"this_property": ["Our DFT code, r²SCAN single point, 2 runs (8 atoms): 12 s (75 k-points) and 17 s (200 k-points) on 4 vCPUs (Intel Xeon 6975P-C).", "Our DFT code, r²SCAN single point with band energies, 3 runs (8 atoms): from 18 s (75 k-points, bands at 4 k-points) to 72 s (5×5×5 k-mesh, bands at 70 k-points) on 4 vCPUs, summing to 1.9 min.", "Our DFT code, HSE06 single point with band energies (8 atoms, 75 k-points, bands at 2 k-points): 58 s on 16 vCPUs (AMD EPYC).", "Our DFT code, HSE06 single point (8 atoms, 75 k-points): 30 s on 16 vCPUs (AMD EPYC).", "Our DFT code, r²SCAN DFPT permittivity and Born charges with their ground state (8 atoms, 32 k-points): 7.1 min on 4 vCPUs (Intel Xeon 6975P-C).", "Our DFT code, r²SCAN DFPT Γ-point phonons with their ground state (8 atoms, 32 k-points): 16 min on 4 vCPUs (AMD EPYC 9R45).", "pydefect, finite-size charge corrections, 36 runs: 2 to 6 s each on 4 vCPUs (AMD EPYC), summing to 1.7 min.", "Its runs, timed or not, include those on the perfect crystal, and any on an element, but not those behind its hull of competing phases."]}}